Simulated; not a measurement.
{"title": "ClF₃ breaking its Cl–F bond, on bare β-Si₃N₄(10-10)", "sort": "an etchant's dissociation", "process": "chemical etching, by neutral molecules or atoms in a vacuum, with no ions, light or solvent", "equation": "the surface + ClF₃(g) → ClF₂ (on 2 N) + F (on 1 Si), with the surface's N44–Si80 and N45–Si81 parted", "notation": "A star marks an atom that is bound to the rest of the solid, a dot a dangling bond, and (g) one molecule or atom in the gas.", "surface": "bare β-Si₃N₄(10-10).", "molecules": ["ClF₃, chlorine trifluoride"], "series": [{"series": "A molecule breaks one of its bonds on a bare surface (the surface: bare β-Si₃N₄(10-10))", "what_changes": "the etchant", "here": "ClF₃"}, {"series": "A molecule breaks one of its bonds on a bare surface (the etchant: ClF₃)", "what_changes": "the surface and its site", "here": "bare β-Si₃N₄(10-10)"}], "method": {"slab": "The slab was cut from the bulk crystal, with six planes of Si. Its lowest layers are held at the bulk's places, and their cut bonds are capped with H. Its top was annealed with the learned potential PET-MAD-S 1.6, and r²SCAN+rVV10 then chose among several forms. For this record DFT relaxed all but the 48 held atoms of the slab's 96 (Si₃₆N₄₈H₁₂), in a periodic cell of 11.56 by 11.56 Å at 98° (1.32 nm²) that is 25 Å high. The cell's sides and the held atoms' places were set beforehand, with our DFT code, another plane-wave PAW code.", "dft": "Plane-wave PAW DFT in VASP 6.6.1, with a cutoff of 500 eV, the Γ point alone, Gaussian smearing of 0.01 eV and a dipole correction. Each gas is one molecule in a box, at the same cutoff. The PAW datasets are VASP's Cl_h, F_GW_new, H_GW, N_GW_new and Si, whose projectors are applied in real space on slabs. Structures were converged on r²SCAN+rVV10's own forces, to 0.03 eV/Å unless a doubt says otherwise, by our optimiser, in which a learned potential only chooses the next point. Each energy is then a single point from a fresh start, with its total moment held at a whole number. Where a closed shell on a slab had orbitals that polarise easily, or a narrow gap, a start with opposed moments was tried too, and a triplet if that won, if the gap was narrow or, in r²SCAN+rVV10, if one atom had filled and empty levels close together. A molecule with a small gap was tried at other total moments. Other methods began from r²SCAN+rVV10's moments, and on a slab kept an open shell's total. The lowest state is given, and that search can miss a lower one. The values in HSE06-D3(BJ), rev-vdW-DF2 and RPBE are such single points on r²SCAN+rVV10's structures, and not those methods' own minima or saddles. RPBE has no dispersion term, so can put a state that dispersion binds, as it does a large adsorbed molecule, far too high. Short launches in RPBE start each run, seed its spins, and print the charges of r²SCAN+rVV10's orbitals, which they then hold still. Their energies and forces, of which VASP can warn, aren't used. HSE06's exact exchange is on VASP's coarser grid (PRECFOCK = Fast), which by an estimate puts about 1% of such cases off by 0.02 to 0.05 eV, or over 10% of a small value.", "search": "Paths were searched with the potential PET-MAD (PET-MAD-S 1.6, learned from r²SCAN without spin), with D3(BJ) added. From 8 choices of reacting atoms it relaxed 80 poses with the bonds half made, tried to climb from 10 of them to saddles, and drove the bonds from 10 other starts, and found 10 paths, repeats included. One of the lowest paths was then tried in DFT. A lower path, or another reaction altogether, may exist. Any barrier between the gas and the path's start wasn't searched for in DFT. Beside those counts, a second search from 29 new starts, with another learned potential, offered DFT no further path. The lowest product was also sought by a second search, from new starts.", "zero_point_terms": "They are harmonic, from the vibrations of 10 atoms at and around the reacting bonds, with all the others held. DFT's are from central differences of 0.03 Å, which soften the turning of an X–H, so that a free H₂'s or HF's reads up to about 200i cm⁻¹. "}, "known_errors": ["This sort of step hasn't been checked against measurements. Where 17 saddles from the same search were set against experiments, mostly for small molecules on silicon and metals, r²SCAN+rVV10's energy from the gas was off by 0.38 eV on average (70% of their mean size), and too low in 16. These checks, and any counts of repeated searches, are from calculations in our DFT code, another code. The quickest 26 of 28 steps that were searched afresh in both codes had the same sort of outcome, though in one a search found only a part of the path. Their r²SCAN+rVV10 barriers and other energies differed by a mean 0.018 eV (under 2%), and by at most 0.05 eV but for two reaction energies (0.13 and 0.28 eV), whose searches probably found different products. The other 2 weren't compared.", "In a random 44 steps with a whole barrier, a harder search from another seed moved that by a mean 0.04 eV (3%), and lowered no highest saddle by over 0.05 eV, but in two it found only a barrier 0.3 or 0.5 eV (5 or 48%) higher. Of eight with a partial or stray path, it lowered one by 1.05 eV (75% of those barriers' mean). Of 11 with no barrier, it gave a saddle in one. ", "Energies are electronic ones, extrapolated to no smearing, with no zero-point, thermal or entropy terms and no spin–orbit coupling. They hold for this slab and coverage, and the slab's size wasn't varied for this case."], "doubts": ["Some of these results are doubtful; see the notes after them."], "reacting_bonds": {"mechanism_searched": "One Cl–F bond parts. The halves were drawn towards open atoms of the surface, but are free to end anywhere, or to part further.", "site_and_mechanism": "with F drawn to Si and Cl to N", "bonds_to_break": ["F98–Cl97"], "pairs_that_the_search_drew_together": ["Si79–F98", "N67–Cl97"]}, "outcome": "No barrier was found along this path. DFT followed it downhill to the reacted state. It starts 0.27 eV below the reactants apart, with the gas's nearest atom 3.2 Å from one of the surface's. The product's ClF₂ is bent, at 91°, so its energy may not compare closely with a straight one's. ", "values": [{"quantity": "barrier from the path's start to its end", "definition": "No saddle was found, in r²SCAN+rVV10. The other methods didn't test that.", "eV": {"r²SCAN+rVV10": 0.0}}, {"quantity": "reaction energy", "definition": "The energy of the path's end less that of the reactants apart. It's negative where the step releases energy. The product is the minimum in which this path ends, and may not be the lowest.", "eV": {"r²SCAN+rVV10": -5.61, "HSE06-D3(BJ)": -5.25, "rev-vdW-DF2": -5.35, "RPBE": -4.57}, "agreement": "The slab's 3 methods with dispersion agree on the sign, and span 0.36 eV, or 6% of r²SCAN+rVV10's value. RPBE, without dispersion, has the same sign as r²SCAN+rVV10.", "zero_point_term_to_add_eV": {"r²SCAN+rVV10": 0.04}}], "states": {"about": "All of these are r²SCAN+rVV10's, unless a key names another method. An atom's number is its place in the cell, and a bonded neighbour is any atom within about 1.3 times the sum of the covalent radii, which at a saddle can be a mere contact. Energies count from the surface before the step, with any arriving gas far away. A slab's gap and edges are those of the whole thin slab at its k-points, surface states and underside included, so they aren't the material's own. Where a molecule has no bound empty level, its LUMO is a state of its box. The dipole is the whole cell's, and is positive where its positive end is on top. Bader's charges are from VASP's smooth valence density, in basins that critic2 found, and in tests lay up to 0.23 e from those of our DFT code (about 6% of Si's, and 10% of H's). ", "in_order": [{"state": "the surface before the step", "is": "a minimum", "bonded_neighbours_Å": {"N67": "Si79 1.65, Si80 1.69, Si49 1.80", "Si79": "N65 1.63, N69 1.65, N67 1.65"}, "bader_charges_e": {"N67": -2.3, "Si79": 2.99}, "gap_eV": {"r²SCAN+rVV10": 1.86, "HSE06-D3(BJ)": 2.74}, "band_edges_from_the_vacuum_eV": {"r²SCAN+rVV10": {"highest_filled": -5.13, "lowest_empty": -3.27}, "HSE06-D3(BJ)": {"highest_filled": -5.7, "lowest_empty": -2.96}}, "dipole_e_Å": -0.93}, {"state": "the arriving gas", "is": "a molecule of ClF₃", "lengths_Å": {"F98–Cl97": 1.72}, "bonded_neighbours_Å": {"Cl97": "F99 1.61, F98 1.72, F100 1.72", "F98": "Cl97 1.72"}, "bader_charges_e": {"Cl97": 1.3, "F98": -0.47}, "homo_lumo_gap_eV": {"r²SCAN+rVV10": 3.45, "HSE06-D3(BJ)": 5.15}}, {"state": "the path's start", "is": "no minimum, but the point from which DFT's free relaxation began, as the potential's search placed it", "energy_eV": -0.27, "lengths_Å": {"F98–Cl97": 1.76, "Si79–F98": 3.18, "N67–Cl97": 3.61}}, {"state": "the path's end", "is": "a minimum", "energy_eV": -5.61, "lengths_Å": {"F98–Cl97": 3.57, "Si79–F98": 1.58, "N67–Cl97": 3.25}, "bonded_neighbours_Å": {"N67": "Si80 1.65, Si79 1.74, Si49 1.77", "Si79": "F98 1.58, N65 1.69, N69 1.73, N67 1.74", "Cl97": "F100 1.78, F99 1.79, N73 2.01, N75 2.02", "F98": "Si79 1.58"}, "bader_charges_e": {"N67": -2.29, "Si79": 3.16, "Cl97": 0.91, "F98": -0.84, "sum over the atoms from the gas": -0.9}, "gap_eV": {"r²SCAN+rVV10": 2.06, "HSE06-D3(BJ)": 2.94}, "dipole_e_Å": -1.43, "other_bonds_since_the_reactants": "N73–Cl97 and N75–Cl97 formed, and N44–Si80 and N45–Si81 parted"}]}, "structures": {"about": "Positions in Å of the reacting groups and the atoms that hold them, with the vacuum along +z. The minima and saddles are r²SCAN+rVV10's. The slab is periodic in its plane, so two bonded atoms may be printed a cell apart.", "the path's start": "Si49 3.99 10.17 11.41; N65 0.34 8.12 12.03; N67 3.02 9.00 12.38; N69 0.86 10.88 12.36; N73 4.87 11.10 12.38; N75 2.69 13.00 12.38; Si79 1.39 9.32 12.39; Si80 3.70 7.55 11.84; Cl97 2.87 9.07 15.99; F98 1.20 9.41 15.57; F99 2.29 8.46 17.39; F100 4.44 8.67 16.50", "the path's end": "Si49 3.92 10.03 11.32; N65 0.31 8.09 12.07; N67 2.97 8.94 12.34; N69 0.81 10.82 12.34; N73 4.74 11.09 12.33; N75 2.70 12.87 12.33; Si79 1.32 9.23 12.80; Si80 3.53 7.39 12.22; Cl97 3.56 11.79 13.79; F98 1.25 9.13 14.38; F99 2.45 12.44 15.03; F100 4.38 10.77 15.01"}, "notes_on_the_results": {"doubts": ["This is the cleaved face, on which half of the threefold Si atoms have sunk towards a fourth N. It has states in the gap.", "By the path's end, N44–Si80 and N45–Si81 parted too. The search didn't ask for that, and the energies include it."]}, "run_times": ["search for the step's paths with the learned potential PET-MAD and D3(BJ) (100 atoms): 1,170 s on 16 vCPUs (AMD EPYC).", "starts for a second search with the learned potential PET-MAD and D3(BJ) (100 atoms): 308 s on 8 vCPUs (AMD EPYC).", "searches for saddles and their ends with a learned potential, and not DFT (100 atoms): 59 s on one shared H100.", "r²SCAN+rVV10 relaxation in VASP, with the learned potential PET-MAD choosing the steps, 3 runs (96 to 100 atoms): 318 to 420 s each on 32 vCPUs (AMD EPYC, Intel Xeon).", "r²SCAN+rVV10 single point in VASP, after a rough start in RPBE, 5 runs (96 to 100 atoms): 218 to 3,337 s each on 32 vCPUs (AMD EPYC, Intel Xeon).", "r²SCAN+rVV10 relaxation of a molecule in VASP, with the learned potential PET-MAD choosing the steps (4 atoms): 225 s on 8 vCPUs (Intel Xeon).", "r²SCAN+rVV10 single point of a molecule in VASP, after a rough start in RPBE (4 atoms): 160 s on 8 vCPUs (AMD EPYC).", "r²SCAN+rVV10 search for saddles and their ends in VASP, with the learned potential PET-MAD choosing the steps (100 atoms): 9,386 s on 32 vCPUs (AMD EPYC).", "search for the lowest product with the learned potential PET-MAD and D3(BJ) (100 atoms): 291 s on 16 vCPUs (Intel Xeon).", "first guesses at the step's saddles with the learned potential PET-MAD and D3(BJ) (100 atoms): 205 s on 16 vCPUs (Intel Xeon).", "relaxations with a learned potential, and not DFT (100 atoms): 58 s on one shared H100.", "rev-vdW-DF2 single point of a molecule in VASP, after a rough start in RPBE (4 atoms): 90 s on 8 vCPUs (AMD EPYC).", "RPBE single point of a molecule in VASP, after a rough start in RPBE (4 atoms): 54 s on 8 vCPUs (AMD EPYC).", "HSE06-D3(BJ) single point of a molecule in VASP, after a rough start in RPBE (4 atoms): 32 s on 8 vCPUs (AMD EPYC).", "rev-vdW-DF2 single point in VASP, after a rough start in RPBE, 2 runs (96 to 100 atoms): 180 to 345 s each on 16 vCPUs (AMD EPYC).", "RPBE single point in VASP, after a rough start in RPBE, 2 runs (96 to 100 atoms): 145 to 461 s each on 16 vCPUs (AMD EPYC).", "HSE06-D3(BJ) single point in VASP, after a rough start in RPBE, 2 runs (96 to 100 atoms): 385 to 1,016 s each on 32 vCPUs (AMD EPYC).", "r²SCAN+rVV10 force constants by finite differences in VASP, 2 runs (96 to 100 atoms): 1,872 to 2,453 s each on 32 vCPUs (AMD EPYC, Intel Xeon).", "r²SCAN+rVV10 force constants by finite differences in VASP (4 atoms): 661 s on 8 vCPUs (AMD EPYC)."]}